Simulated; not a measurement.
{"formula": "Ti4MoAu3", "space_group": "P4/mmm", "property": "plasma frequency and Fermi velocity", "method": {"name": "r²SCAN", "program": "The DFT code and BoltzTraP2 26.3.1", "known_error": "In our tests on 28 metals, its plasma frequencies missed the measured ones by 13% in the median and were mostly too high, most of all in the magnets Fe and FeSn, at 1.7 and 2.6 times the measured."}, "notes": ["BoltzTraP2 interpolated the bands from 960 irreducible k-points. The sums over the Fermi surface are at 300 K, without spin–orbit coupling. The plasma frequency is Drude's, unscreened. All electrons are taken to have one mean free path λ, which isn't calculated. Correlations that make electrons heavier are left out.", "These are the figures of the magnetic order that is given, and can change much with that order.", "The remaining notes are on the crystal's structure and ground state.", "r²SCAN can give a metal moments that are too large, or that the real one lacks, and can choose the wrong order."], "structure": {"cell": {"a": 3.175, "c": 13.338}, "sites": [["Ti", "2g", 0, 0, 0.1108], ["Ti", "2g", 0, 0, 0.3702], ["Mo", "1c", 0.5, 0.5, 0], ["Au", "1d", 0.5, 0.5, 0.5], ["Au", "2h", 0.5, 0.5, 0.237]], "relaxed_in": "r²SCAN", "starting_structure": "a calculated one from the Alexandria database"}, "values": {"plasma_frequency_eV": 3.89, "rms_fermi_velocity_1e5_m_per_s": 3.36, "resistivity_times_mean_free_path_1e-16_ohm_m2": 12.5, "lowest_plasma_frequency_eV": 2.84, "highest_plasma_frequency_eV": 4.31, "resistivity_times_mean_free_path_along_best_axis_1e-16_ohm_m2": 10.7, "resistivity_times_mean_free_path_along_worst_axis_1e-16_ohm_m2": 18.7, "spin_polarisation_of_current_percent": -27}, "ground_state": {"method": "r²SCAN", "program": "dft", "energy_above_hull_meV_per_atom": 53, "magnetic_order": "ferromagnetic"}, "notes_on_the_results": {"notes": ["The plasma frequency is 4.31 eV in the ab plane and 2.84 along c, with a root mean square of 3.89.", "The resistivity times λ is 10.7 × 10⁻¹⁶ Ω m² in the ab plane and 18.7 along c, with a harmonic mean of 12.5.", "The mean plasma frequency is 2.35 eV for the majority spin and 3.09 eV for the minority spin, which add in squares. In these sums the two spins have 0.51 and 0.35 states per eV and atom, with root-mean-square velocities of 2.63 and 4.22 × 10⁵ m/s. With one relaxation time, the current's spin polarisation is 27%, in favour of the minority spin."]}, "run_times": {"this_property": ["r²SCAN single point with band energies, 8 runs (8 atoms, 676 k-points, spin-polarised): from 11 s (bands at 162 k-points) to 36 s (bands at 320 k-points) on 16 vCPUs, summing to 2.8 min.", "BoltzTraP2, band interpolation and Boltzmann transport, 4 runs (8 atoms, 16 bands): from 7 s (77 irreducible k-points) to 17 s (960 irreducible k-points) on 4 vCPUs (AMD EPYC), summing to 43 s.", "Together these used 47 vCPU-minutes."]}}